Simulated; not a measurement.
{"series": "Scattering at the faces of Ir (fcc), with one adsorbed H in the cell", "what_changes": "the face", "about": "These values are gathered from the members' own records, and the series may have further members that aren't given here. A pair of members is compared in the methods that have both. The methods disagree on it if two put it in opposite orders, each by more than any stated margin, and it's otherwise too close to tell if one is within that margin. Signs are counted likewise. A percentage is null where the mean size is within the margin. Agreement between methods doesn't show that they're right.", "quantities": [{"quantity": "the defect's cross-section, in Å²", "methods_and_checks": ["Plane-wave PAW DFT in the DFT code gave the probabilities with which the face reflects each Bloch state at the Fermi level of a half-infinite crystal into each other one. Boltzmann's equation then gave what that costs a current along the face, with the crystal's own band velocities and one mean free path for all states. Nothing is fitted. Structures were relaxed in r²SCAN (with rVV10 under a sheet), in cells about 1 nm wide, but for steps and ordered layers. A learned potential first relaxed any defects and roughness, and annealed or melted any cover that was laid at random, which may have ordered. All methods share those structures. Faces and their endings were chosen by their geometry, and not by their energies. drift_lost is 0 for a face that keeps every electron's velocity along it, and 1 for a diffuse one, and it passes 1 where electrons are turned back. One minus it is the specularity that gives a thick film the same resistivity under Fuchs' boundary condition on this crystal's own Fermi surface. That isn't the one that the free-electron formula would fit, nor the share that keeps its wavevector. The added resistivity times the thickness is for one such face on a film that is much thicker than the mean free path, and doesn't depend on that path. Both are means over the current's directions in the face, unless one is named. A point defect's cross-section is the rise in drift_lost over the flat bare face's, times the area for each defect. The atoms are frozen. Left out are roughness on scales beyond the cell, any conduction by surface states or by a covering layer itself, collisions while an electron lingers at the face, and a thin film's own quantised bands. This method missed its lab check. The main method differed from 14 measured rises in resistivity of thin single-crystal films, of 6 elemental metals, by a factor of 1.8 on average (all too low), with a guessed roughness or cover and the other face diffuse. In the one magnet it was over fourfold too low. It differed from 12 measured effects of covering or roughening a face by a factor of 2.0 on average, and on differences between one metal's covers did hardly better than predicting none. Nearly all of those measurements are from one laboratory. No compound has a firm check. Earlier calculations of scattering at faces missed too. For adsorbates in eight small cells, a cutoff of 570 eV, a thicker slab and a denser self-consistent mesh each moved drift_lost by at most 1.5%, four times the summed k-points by at most 3% (but one bare face's by 7%), and a deeper and finer relaxation by at most 6%. Cells 1.5 times as wide moved it by at most 3% for four rough faces and by +13% for an oxidised one, and raised four lone adsorbates' cross-sections by 0 to 23%. A smearing of 0.2 eV can itself change a face's reflections. Quantum wave packets, in tight-binding models fitted to DFT, were run on wide unrelaxed films 4 to 10 nm thick, with a lifetime of 15 fs. Their rise over the bulk's resistivity was the following multiple of this model's for the same finite film: 1.07 to 1.4 for rough Cu(111) and Cu(100), 1.4 to 1.6 for rough Rh(111), 1.6 to 2.4 for rough Mo(100), 0.8 to 0.9 for flat Cu(111), 1.2 to 1.3 for flat Rh(111), and 1.6 to 1.9 for flat Mo(100). On flat Cu(100) they gave a rise of 2 to 4%, where this model gives under 0.5%."], "members": [{"member": "Ir(111)", "note": "It has one in each 102 Å².", "r²SCAN": 10.7, "PBEsol": 10.0, "LAK": 12.0, "PBEsol+SOC": 10.0}, {"member": "Ir(100)", "note": "It has one in each 118 Å².", "r²SCAN": 6.3, "PBEsol": 5.8, "LAK": 5.9, "PBEsol+SOC": 6.7}, {"member": "Ir(110)", "note": "It has one in each 125 Å².", "r²SCAN": 5.4, "PBEsol": 4.6, "LAK": 5.9, "PBEsol+SOC": 6.0}], "agreement": {"margin": 1.5, "all methods": {"on_each_member's_sign": {"agree": 3, "disagree": 0}, "on_each_pair's_order": {"agree": 2, "disagree": 0, "too_close_to_tell": 1}}, "PBEsol against r²SCAN": {"on_each_member's_sign": {"agree": 3, "disagree": 0}, "on_each_pair's_order": {"agree": 2, "disagree": 0, "too_close_to_tell": 1}, "mean_difference": -0.667, "mean_absolute_difference_as_percent_of_the_mean_size": 8.9, "mean_absolute_difference_in_changes_between_members_as_percent_of_their_mean_size": 5.7}, "LAK against r²SCAN": {"on_each_member's_sign": {"agree": 3, "disagree": 0}, "on_each_pair's_order": {"agree": 2, "disagree": 0, "too_close_to_tell": 1}, "mean_difference": 0.467, "mean_absolute_difference_as_percent_of_the_mean_size": 9.8, "mean_absolute_difference_in_changes_between_members_as_percent_of_their_mean_size": 32.1}, "PBEsol+SOC against r²SCAN": {"on_each_member's_sign": {"agree": 3, "disagree": 0}, "on_each_pair's_order": {"agree": 2, "disagree": 0, "too_close_to_tell": 1}, "mean_difference": 0.1, "mean_absolute_difference_as_percent_of_the_mean_size": 7.6, "mean_absolute_difference_in_changes_between_members_as_percent_of_their_mean_size": 24.5}}}, {"quantity": "the rise in resistivity times thickness for one defect on each nm², in µΩ cm nm", "methods_and_checks": ["Plane-wave PAW DFT in the DFT code gave the probabilities with which the face reflects each Bloch state at the Fermi level of a half-infinite crystal into each other one. Boltzmann's equation then gave what that costs a current along the face, with the crystal's own band velocities and one mean free path for all states. Nothing is fitted. Structures were relaxed in r²SCAN (with rVV10 under a sheet), in cells about 1 nm wide, but for steps and ordered layers. A learned potential first relaxed any defects and roughness, and annealed or melted any cover that was laid at random, which may have ordered. All methods share those structures. Faces and their endings were chosen by their geometry, and not by their energies. drift_lost is 0 for a face that keeps every electron's velocity along it, and 1 for a diffuse one, and it passes 1 where electrons are turned back. One minus it is the specularity that gives a thick film the same resistivity under Fuchs' boundary condition on this crystal's own Fermi surface. That isn't the one that the free-electron formula would fit, nor the share that keeps its wavevector. The added resistivity times the thickness is for one such face on a film that is much thicker than the mean free path, and doesn't depend on that path. Both are means over the current's directions in the face, unless one is named. A point defect's cross-section is the rise in drift_lost over the flat bare face's, times the area for each defect. The atoms are frozen. Left out are roughness on scales beyond the cell, any conduction by surface states or by a covering layer itself, collisions while an electron lingers at the face, and a thin film's own quantised bands. This method missed its lab check. The main method differed from 14 measured rises in resistivity of thin single-crystal films, of 6 elemental metals, by a factor of 1.8 on average (all too low), with a guessed roughness or cover and the other face diffuse. In the one magnet it was over fourfold too low. It differed from 12 measured effects of covering or roughening a face by a factor of 2.0 on average, and on differences between one metal's covers did hardly better than predicting none. Nearly all of those measurements are from one laboratory. No compound has a firm check. Earlier calculations of scattering at faces missed too. For adsorbates in eight small cells, a cutoff of 570 eV, a thicker slab and a denser self-consistent mesh each moved drift_lost by at most 1.5%, four times the summed k-points by at most 3% (but one bare face's by 7%), and a deeper and finer relaxation by at most 6%. Cells 1.5 times as wide moved it by at most 3% for four rough faces and by +13% for an oxidised one, and raised four lone adsorbates' cross-sections by 0 to 23%. A smearing of 0.2 eV can itself change a face's reflections. Quantum wave packets, in tight-binding models fitted to DFT, were run on wide unrelaxed films 4 to 10 nm thick, with a lifetime of 15 fs. Their rise over the bulk's resistivity was the following multiple of this model's for the same finite film: 1.07 to 1.4 for rough Cu(111) and Cu(100), 1.4 to 1.6 for rough Rh(111), 1.6 to 2.4 for rough Mo(100), 0.8 to 0.9 for flat Cu(111), 1.2 to 1.3 for flat Rh(111), and 1.6 to 1.9 for flat Mo(100). On flat Cu(100) they gave a rise of 2 to 4%, where this model gives under 0.5%."], "members": [{"member": "Ir(111)", "note": "It has one in each 102 Å².", "r²SCAN": 0.63, "PBEsol": 0.59, "LAK": 0.71, "PBEsol+SOC": 0.62}, {"member": "Ir(100)", "note": "It has one in each 118 Å².", "r²SCAN": 0.47, "PBEsol": 0.42, "LAK": 0.44, "PBEsol+SOC": 0.51}, {"member": "Ir(110)", "note": "It has one in each 125 Å².", "r²SCAN": 0.37, "PBEsol": 0.32, "LAK": 0.41, "PBEsol+SOC": 0.44}], "agreement": {"margin": 0.2, "all methods": {"on_each_member's_sign": {"agree": 3, "disagree": 0}, "on_each_pair's_order": {"agree": 0, "disagree": 0, "too_close_to_tell": 3}}, "PBEsol against r²SCAN": {"on_each_member's_sign": {"agree": 3, "disagree": 0}, "on_each_pair's_order": {"agree": 1, "disagree": 0, "too_close_to_tell": 2}, "mean_difference": -0.0467, "mean_absolute_difference_as_percent_of_the_mean_size": 9.5, "mean_absolute_difference_in_changes_between_members_as_percent_of_their_mean_size": null}, "LAK against r²SCAN": {"on_each_member's_sign": {"agree": 3, "disagree": 0}, "on_each_pair's_order": {"agree": 1, "disagree": 0, "too_close_to_tell": 2}, "mean_difference": 0.03, "mean_absolute_difference_as_percent_of_the_mean_size": 10.2, "mean_absolute_difference_in_changes_between_members_as_percent_of_their_mean_size": null}, "PBEsol+SOC against r²SCAN": {"on_each_member's_sign": {"agree": 3, "disagree": 0}, "on_each_pair's_order": {"agree": 0, "disagree": 0, "too_close_to_tell": 3}, "mean_difference": 0.0333, "mean_absolute_difference_as_percent_of_the_mean_size": 8.2, "mean_absolute_difference_in_changes_between_members_as_percent_of_their_mean_size": null}}}]}